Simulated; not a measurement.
{"formula": "Ac2AgIn3", "space_group": "Cm", "property": "relaxed structure and formation energy", "method": {"name": "r²SCAN", "program": "dft", "known_error": "On alloys and other crystals with few anions or none in our tests, it missed measured formation enthalpies by 0.05 eV per atom and volumes by 1.5% on average."}, "notes": ["A learned potential took the relaxation's first steps, and DFT finished it. No distortion of lower symmetry was looked for, except any that an order of spins or orbitals brings, so the crystal may be unstable against one.", "The values with spin–orbit coupling rest on a further run, with no atom moved. All the others leave it out.", "The hull is built from a list of measured and predicted phases of these elements, in the same method. Most of those were relaxed by a learned potential and then loosely by DFT, which in a few left the potential's cell as it was.", "In our tests the cohesive energies of 22 transition metals missed by 0.4 eV per atom on average, and a compound carries its elements' errors in proportion.", "The states at the Fermi level are averaged over about 0.1 eV.", "A label such as Ac1 counts that element's sites, in the structure's order.", "The formation energy is relative to fcc Ac, fcc Ag and tetragonal In.", "Our list of phases has no other structure of this formula, so none was compared.", "Actinium has no stable isotope, so this crystal is radioactive."], "values": {"formation_energy_eV_per_atom": -0.574, "energy_above_hull_meV_per_atom": 9, "cohesive_energy_eV_per_atom": 3.43, "band_gap_eV": 0.0, "states_at_fermi_level_per_eV_per_atom": 0.52, "unenhanced_sommerfeld_coefficient_mJ_per_K2_per_mol_of_atoms": 1.22, "density_g_per_cm3": 8.49, "volume_Å3_per_atom": 29.55, "magnetic_order": "none", "formation_energy_with_spin_orbit_eV_per_atom": -0.577, "band_gap_with_spin_orbit_eV": 0.0, "states_at_fermi_level_with_spin_orbit_per_eV_per_atom": 0.52, "dimensions_of_bonding": 3, "is_polar": true, "nearest_neighbours_Å": {"Ag–In": 2.88, "In–In": 2.94, "Ac–In": 3.43}, "neighbours": {"Ac1": "9 In at 3.43 to 3.74 Å, 3 Ag (1 at 3.51 and 2 at 3.75 Å) and 2 Ac at 4.11 and 4.20 Å", "Ac2": "9 In at 3.46 to 3.74 Å, 3 Ag (2 at 3.47 and 1 at 3.51 Å) and 2 Ac at 4.11 and 4.20 Å", "Ag": "4 In (2 at 2.88, 1 at 2.89 and 1 at 3.18 Å) and 6 Ac (2 at 3.47, 2 at 3.51 and 2 at 3.75 Å)", "In1": "3 In (1 at 2.94 and 2 at 2.99 Å), 1 Ag at 3.18 Å and 6 Ac at 3.46 to 3.74 Å", "In2": "1 Ag at 2.89 Å, 3 In (2 at 2.99 and 1 at 3.30 Å) and 6 Ac at 3.43 to 3.70 Å", "In3": "2 Ag at 2.88 Å, 2 In at 2.94 and 3.30 Å and 6 Ac at 3.48 to 3.74 Å"}, "lowest_mixture_of_other_formulas": [{"formula": "AcIn2", "space_group": "P6_3/mmc", "share_of_atoms": 0.5, "formation_energy_eV_per_atom": -0.651, "structure_is_by_analogy": true}, {"formula": "AcAgIn", "space_group": "Imm2", "share_of_atoms": 0.5, "formation_energy_eV_per_atom": -0.517, "structure_is_by_analogy": true}], "energy_above_that_mixture_meV_per_atom": 9}, "structure": {"cell": {"a": 11.737, "b": 5.082, "c": 8.217, "beta": 133.66}, "sites": [["Ac", "2a", 0, 0, 0], ["Ac", "2a", 0.0728, 0, 0.5771], ["Ag", "2a", 0.3646, 0, 0.5618], ["In", "2a", 0.3735, 0, 0.1835], ["In", "2a", 0.6895, 0, 0.9857], ["In", "2a", 0.7038, 0, 0.4005]], "relaxed_in": "r²SCAN", "before_relaxation": {"source": "a calculated one from the Alexandria database", "space_group": "Cm", "cell": {"a": 11.746, "b": 5.095, "c": 8.165, "beta": 133.09}, "sites": [["Ac", "2a", 0, 0, 0], ["Ac", "2a", 0.0781, 0, 0.5824], ["Ag", "2a", 0.3673, 0, 0.5639], ["In", "2a", 0.376, 0, 0.1868], ["In", "2a", 0.6914, 0, 0.9864], ["In", "2a", 0.7069, 0, 0.4043]]}}, "notes_on_the_results": {"notes": ["The relaxed crystal is itself among the listed phases, one from Alexandria.", "No lower state came from starting with parallel or opposed spins. The relaxation ended with a net 0.10 μB in its cell of 6 atoms, which counts as only a trace, so the final run had no spin."]}, "run_times": {"relaxation_and_ground_state": ["The learned potential PET-MAD, first guess at the structure, which DFT may not use (6 atoms): 11 s on 4 vCPUs (Intel Xeon).", "r²SCAN single point, 9 runs (6 atoms): from 31 s (240 k-points, light settings) to 3.2 min (180 k-points, spin-polarised, light settings) on 4 vCPUs (Intel Xeon), summing to 14 min.", "r²SCAN single point, 4 runs (12 atoms, 120 k-points, spin-polarised, light settings): 49 s to 1.9 min each on 16 vCPUs (Intel Xeon), summing to 4.7 min.", "r²SCAN relaxation, 2 runs (6 atoms, 240 k-points, spin-polarised, 6 steps): 90 s to 5.9 min each on 16 vCPUs.", "r²SCAN single point with band energies (6 atoms, 256 k-points, bands at 362 k-points): 57 s on 16 vCPUs (Intel Xeon).", "r²SCAN single point with density of states (6 atoms, 135 k-points, 1,080-point k-mesh for the density of states): 11 s on 16 vCPUs (AMD EPYC).", "r²SCAN+SOC single point with density of states (6 atoms, 135 k-points, 1,080-point k-mesh for the density of states): 3.9 min on 16 vCPUs (Intel Xeon).", "Together these used 5.5 vCPU-hours."]}}